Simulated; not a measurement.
{"step": "RuH(PF2)(PF3)* → Ru(PF2)(PF3)* + H*", "face": "Ru(0001)", "about": "Part of a network of reactions for the thermal atomic layer deposition of Ru on itself. The slab was cut from the crystal at rev-vdW-DF2's lattice (a = 2.711, c = 4.276 Å), and is 6.4 Å thick, with its lowest 50% of atoms held. In rev-vdW-DF2's tests of this slab with Cl, CO and an adatom, a finer k-mesh than the energies' moved an energy of adsorption by up to 0.01 eV (0.5%), a wider cell (where the site was the same) by 0.01 eV (0.6%), and more held layers by 0.07 eV (3.3%), where the percentages are of those energies' mean size.", "method": "Plane-wave PAW DFT in our DFT code. rev-vdW-DF2 made the structures and vibrations, from starts that learned potentials proposed, and r²SCAN+rVV10, optB88-vdW and RPBE are single points on those structures. optB88-vdW is close kin to rev-vdW-DF2, so their agreement shows little, and RPBE has no dispersion, so it binds large fragments too weakly. A star marks what is adsorbed. Each fragment is alone in its cell on a clean face, where a film that grows is crowded and rough. Energies are electronic, with no zero-point energy unless they say so. The slab is Ru64, with its lowest 32 atoms held, in a cell of 1.02 nm² by 25 Å, with a dipole correction. Its k-mesh is 2×2 shifted for structures and 3×3 shifted for energies, which are extrapolated from a Gaussian smearing of 0.2 eV. Each energy had a search for lower electronic states. rev-vdW-DF2's also tested for a magnet, and the other methods have spin only where it found one. Wavenumbers are with the slab held still, so by the reduced mass the stretch of a bond to one of its atoms is too low, by up to about half where that atom is much the lighter. Reactants and products are each at their lowest found, and apart, from runs that aren't among those timed here. Atoms count as bonded within 1.22 times the sum of their covalent radii plus 0.1 Å, and hollows of different stacking aren't told apart.", "search": "The learned potential PET-MAD began 18 scans and 40 guesses with the bonds half made, and refined the lowest, which it also tried at 24 other places. Another learned potential climbed from 32 copies of the lowest tops. DFT tried 4 of the lowest paths, and a lower one may exist. Moves between sites and conformers are taken to be faster than the step. One calculator jumped between all these structures, which is the likely cause of any warning on its trajectory's energy.", "known_errors": ["Against 15 barriers of small molecules on Ru, Rh, Ir and NiAl, derived from measurements (three are those of functionals that match molecular beams, one of them RPBE), the mean absolute error was 0.41 eV (46% of the mean size) in rev-vdW-DF2, 0.50 (55%) in r²SCAN+rVV10, 0.35 (39%) in optB88-vdW and 0.16 (18%) in RPBE. On average rev-vdW-DF2 put the 7 from the gas 0.56 eV (77%) too low, the 5 splittings on the surface 0.29 eV (31%) too low and the 3 recombinations 0.28 eV (22%) too high. In rev-vdW-DF2, 29 differences between them of over 0.2 eV (0.87 on average) were 58% off, and 86% had the right sign. So rev-vdW-DF2 missed our pass mark (0.2 eV and 25%, with differences under 50% off and 85% right in sign). RPBE met it. Trends between faces are barely tested. No measured case had a halogen, a precursor or a large ligand, or was on Mo or a silicide.", "In all 26 whole reactions that were checked against tabulated enthalpies (of metal halides, carbonyls and RuO₄), all four methods put the way from the gaseous precursor to the film too far uphill, by a mean 1.6 to 1.9 eV a molecule (47% to 57% of the mean size). Their spread doesn't show this error, and how it's shared among the steps is unknown.", "A random 162 steps were searched again on PET-MAD alone, about three times as hard and from another seed. In rev-vdW-DF2 its top was over 0.1 eV lower (about 14% of a typical barrier) in 24, and that much higher in 11. Only 10 of the lower ones were converged saddles that lead to the products, and those were at most 0.5 eV lower.", "As a test of the program alone, VASP made r²SCAN+rVV10 single points on the same structures for 1099 steps of smaller fragments without spin. Its barriers differed from our DFT code's by a mean 0.004 eV (0.6% of their mean size), and by at most 0.03."], "outcome": "The top is a saddle that was converged on DFT's forces, with a negative curvature along its mode. DFT relaxations from its two sides gave the structures before and after it. Those could stop at 0.05 eV/Å, so either may be a shelf and no true minimum.", "top_above_the_reactants_eV": {"rev-vdW-DF2": 0.22, "r²SCAN+rVV10": 0.22, "optB88-vdW": 0.25, "RPBE": 0.23, "range": "0.03 eV, 13% of their mean size (0.03 eV without RPBE)"}, "reaction_energy_eV": {"rev-vdW-DF2": -0.2, "r²SCAN+rVV10": -0.36, "optB88-vdW": -0.15, "RPBE": 0.02, "range": "0.38 eV, 208% of their mean size (0.21 eV without RPBE)", "signs": "too near zero to tell"}, "rates": {"about": "By transition-state theory, at kT/h over the highest in free energy of the top and the two sides, with no tunnelling, diffusion or count of equivalent paths. Where two fragments meet, a constant is per site, and is to be multiplied by both coverages. The adsorbate's atoms vibrate harmonically on a rigid slab, with imaginary modes and those under 50 cm⁻¹ raised to that, which understates the entropy of what is loosely bound.", "°C": [200, 300, 400], "forward": {"rev-vdW-DF2_zero_point_change_to_the_top_eV": -0.06, "rev-vdW-DF2_prefactor_over_the_top_at_300_°C_per_s": "1.1e+13", "log10_rate_constant_per_s": {"rev-vdW-DF2": [11.4, 11.7, 12.0], "r²SCAN+rVV10": [11.3, 11.7, 11.9], "optB88-vdW": [11.0, 11.4, 11.7], "RPBE": [11.2, 11.6, 11.9], "range": [0.4, 0.3, 0.3], "range_without_RPBE": [0.4, 0.3, 0.3]}}, "backward": {"rev-vdW-DF2_zero_point_change_to_the_top_eV": -0.05, "rev-vdW-DF2_prefactor_over_the_top_at_300_°C_per_s": "2.4e+13", "log10_rate_constant_per_s": {"rev-vdW-DF2": [9.4, 10.2, 10.7], "r²SCAN+rVV10": [7.6, 8.7, 9.4], "optB88-vdW": [9.5, 10.3, 10.8], "RPBE": [11.6, 11.9, 12.2], "range": [4.0, 3.2, 2.8], "range_without_RPBE": [1.9, 1.6, 1.4]}}}, "in_rev-vdW-DF2": {"apart": {"RuH(PF2)(PF3)*": "Ru to 3 Ru; P to 2 Ru; H to 1 Ru", "Ru(PF2)(PF3)*": "Ru to 4 Ru; P to 1 Ru (×2)", "H*": "H to 3 Ru"}, "along_the_path": {"before": {"eV_against_the_top_on_the_structures_mesh": -0.06, "parting_Ru1–H9_Å": 1.97, "bonded": "Ru to 3 Ru; P to 3 Ru; H to 1 Ru"}, "top": {"eV_against_the_top_on_the_structures_mesh": 0.0, "parting_Ru1–H9_Å": 2.51, "bonded": "Ru to 3 Ru; P to 3 Ru; H to 2 Ru"}, "after": {"eV_against_the_top_on_the_structures_mesh": -0.01, "parting_Ru1–H9_Å": 2.83, "bonded": "Ru to 3 Ru; P to 3 Ru; H to 3 Ru"}}, "at_the_top": {"bonds_to_the_slab_Å": {"Ru1–Ru(s)": [2.47, 2.66, 2.74], "P7–Ru(s)": [2.3, 2.62, 2.85], "H9–Ru(s)": [1.81, 1.91]}, "own_bonds_Å": {"Ru1–P3": 2.19, "F2–P3": 1.58, "P3–F4": 1.58, "P3–F5": 1.58, "Ru1–P7": 2.27, "F6–P7": 1.62, "P7–F8": 1.62}, "bader_charge_e": -0.41, "bader_charges_e": {"Ru1": 0.03, "F2": -0.79, "P3": 2.35, "F4": -0.8, "F5": -0.81, "F6": -0.79, "P7": 1.42, "F8": -0.8, "H9": -0.23}, "work_function_eV": {"clean": 5.3, "with_it": 5.67}, "d_band_centre_of_the_bonded_atoms_when_clean_eV": -1.46, "largest_move_of_a_slab_atom_Å": 0.1, "wavenumbers_cm-1": "300i 24 29 36 52 73 85 127 139 159 175 178 203 228 268 337 352 368 381 487 702 719 727 796 810 825 1214", "structure_Å": "Ru1 0.00 0.00 2.08; F2 -0.54 -1.35 5.01; P3 -0.19 -1.66 3.50; F4 1.01 -2.67 3.74; F5 -1.32 -2.75 3.27; F6 -1.99 1.96 3.18; P7 -2.13 0.81 2.04; F8 -3.16 -0.09 2.91; H9 1.01 2.13 1.21; Ru(s) -1.63 -0.80 0.02; Ru(s) 1.06 -0.82 0.00; Ru(s) -0.30 1.67 0.03; Ru(s) -3.02 1.56 0.06; Ru(s) 2.41 1.56 0.04"}}, "run_times": ["a search for a fragment's poses with the learned potential PET-MAD (73 atoms): 841 s on 16 vCPUs (Intel Xeon).", "a search for a step's saddles with the learned potential PET-MAD (73 atoms): 897 s on 16 vCPUs (AMD EPYC).", "rev-vdW-DF2 search for a saddle and its ends in our DFT code, with the learned potential PET-MAD choosing the steps, 2 runs (73 atoms): 393 to 2,020 s each on 16 vCPUs (AMD EPYC).", "rev-vdW-DF2 relaxation of a slab in our DFT code (64 atoms): 29 s on 16 vCPUs (AMD EPYC).", "rev-vdW-DF2 single point on a slab in our DFT code, with a search for lower electronic states, 3 runs (64 to 73 atoms): 18 to 554 s each on 16 vCPUs (AMD EPYC, Intel Xeon).", "r²SCAN+rVV10 single point on a slab in our DFT code, with a search for lower electronic states, 2 runs (64 to 73 atoms): 115 to 299 s each on 16 vCPUs (AMD EPYC).", "optB88-vdW single point on a slab in our DFT code, with a search for lower electronic states, 2 runs (64 to 73 atoms): 35 to 69 s each on 16 vCPUs (AMD EPYC, Intel Xeon).", "RPBE single point on a slab in our DFT code, with a search for lower electronic states, 2 runs (64 to 73 atoms): 31 to 54 s each on 16 vCPUs (AMD EPYC).", "searches for saddles and their ends with a learned potential, and not DFT (73 atoms): 22 s on one shared H100.", "rev-vdW-DF2 force constants of an adsorbate by finite differences in our DFT code, 2 runs (73 atoms): 284 to 1,600 s each on 16 vCPUs (AMD EPYC, Intel Xeon)."]}